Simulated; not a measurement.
{"formula": "NiGa", "space_group": "Pm-3m", "property": "relaxed structure and ground state", "method": {"name": "B3LYP", "program": "dft", "in_general": "The crystal is relaxed with density functional theory in a plane-wave PAW code, using B3LYP, a hybrid functional that was fitted to molecules, with a fifth of exact exchange, with spin. DFT starts from a learned potential's guess (PET-MAD or PET-OMat) where that lies near the starting structure, and from the starting structure too where the guess goes far. A few collinear magnetic orders are tried wherever a moment survives, and the relaxation keeps the starting symmetry unless such an order lowers it. All this is at 0 K, for perfectly ordered crystals, without zero-point energy, spin–orbit coupling, a Hubbard U or long-range dispersion forces. Here r²SCAN relaxes each crystal first and searches its magnetic orders. B3LYP then relaxes it again on a coarser k-mesh, and its energy is corrected to the usual mesh by the change that r²SCAN shows between the two. In HSE06, where we tested it, that leaves an error of about 2 meV per atom in an insulator, and up to 20 in a metal. Where both functionals give a crystal no moments and a gap of over 0.15 eV, and r²SCAN shows that the coarser mesh displaces its structure, that is corrected in the same way.", "caveats": ["Elemental Ni's magnetic order and energy are in doubt, since its d orbitals have several states. In our tests in HSE06, a ferromagnet of lower symmetry lay 0.05 eV per atom below the cubic one that was compared."]}, "notes": ["B3LYP began from r²SCAN's result, and ran on a coarser k-mesh. Its energy is corrected to the usual mesh by the change that r²SCAN shows between the two, which in a metal leaves it uncertain by 5 to 20 meV per atom.", "Elemental Ni's magnetic order and energy are in doubt, since its d orbitals have several states. In our tests in HSE06, a ferromagnet of lower symmetry lay 0.05 eV per atom below the cubic one that was compared."], "structure": {"cell": {"a": 2.927}, "sites": [["Ni", "1a", 0, 0, 0], ["Ga", "1b", 0.5, 0.5, 0.5]], "relaxed_in": "B3LYP", "starting_structure": "a measured one from the Crystallography Open Database", "before_relaxation": {"space_group": "Pm-3m", "cell": {"a": 2.886}, "sites": [["Ni", "1a", 0, 0, 0], ["Ga", "1b", 0.5, 0.5, 0.5]]}}, "values": {"volume_Å3_per_atom": 12.54, "density_g_per_cm3": 8.5, "formation_energy_eV_per_atom": -0.312, "band_gap_eV": 0.0, "magnetic_order": "none"}, "measured": ["Measured at an unlisted temperature: a = 2.886 Å (Guérin and Guivarc’h, Journal of Applied Physics 66, 2122, 1989; COD 1523760). The relaxed volume is 4.3% larger."], "notes_on_the_results": {"notes": ["Relaxed NiGa: space group Pm-3m, 2 atoms in the primitive cell, 12.54 Å³ per atom, 8.50 g/cm³", "Neighbours: Ni has 8 Ga at 2.53 Å and 6 Ni at 2.93 Å. Ga has 8 Ni at 2.53 Å and 6 Ga at 2.93 Å.", "Formation energy: −0.312 eV per atom, from ferromagnetic fcc Ni (space group Fm-3m) and α-Ga (space group Cmce).", "Magnetism: no moments. No lower state with moments came from a search in r²SCAN, or from a start with high spins in B3LYP.", "r²SCAN had relaxed the crystal to 11.92 Å³ per atom.", "Band gap (B3LYP): none, so it is a metal."]}, "run_times": {"this_calculation": ["r²SCAN single point, 6 runs (2 atoms): from 3 s (500 k-points, spin-polarised) to 7 s (8,788 k-points) on 4 vCPUs, summing to 23 s.", "r²SCAN relaxation, 2 runs (2 atoms): 4 s (3,456 k-points, 6 steps) and 5 s (8,192 k-points, 4 steps) on 4 vCPUs (AMD EPYC).", "B3LYP single point, 3 runs (2 atoms, 2,048 k-points): from 26 s to 3.3 min (spin-polarised) on 16 vCPUs, summing to 6.3 min.", "B3LYP relaxation (2 atoms, 2,048 k-points, 5 steps): 3.2 min on 16 vCPUs (Intel Xeon).", "Together these used 2.6 vCPU-hours."]}}